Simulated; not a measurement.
{"formula": "SmFeSi", "space_group": "P4/nmm", "property": "orbital make-up of the electronic states", "method": {"name": "r²SCAN, with Löwdin's projections of the states", "program": "our DFT code", "known_error": "In our tests on 61 crystals, our DFT code and VASP agreed within 0.05 eV on a centre and 1 point on a share nine times in ten, but another choice of orbitals often changes a share by 10 to 60% of itself, and typically moves a centre by 0.1 eV, or by 0.3 for an early metal's d and 0.7 for a metal's p."}, "notes": ["Our DFT code projects the states on free atoms' orbitals, made orthogonal by Löwdin's method, and our own script averages over energy, so counts and shares are approximate.", "A shell's centre is the mean energy of the middle 80% of its filled states, over all its element's atoms, and its marks are the means around their 10% and 90% points. Its count includes its share of the bonds, so a formally empty shell has one too.", "Energies are from the Fermi level, and states are counted down to −12 eV, or −17 for Sm 5d and Si 3p. A shell may have gaps between its marks, so its centre is a mean and needn't be a level. Weight in a distant band can pull a mark far out, and the centre too.", "Densities of states are of both spins, and are converged to about 5%, except beside narrow peaks and in dips. Those at the Fermi level are averaged over about 0.1 eV, so beside a steep edge they take in its tail.", "The rest of the states lies in shells that aren't named, such as most elements' outer s, or in no orbital, as between the atoms. Most metals' empty p shells aren't projected on, so their neighbours' counts and shares take in part of that weight.", "The d shell of Sm is wide enough to take in part of the neighbours' states, so its weight in the filled states and at the Fermi level can be too high.", "The remaining notes are on the crystal's structure and ground state.", "Sm is calculated as trivalent, with its 4f electrons held in the core, so their moment and levels are left out. Its PAW file is pslibrary's, regenerated with an added f projector that was set by agreement with VASP.", "r²SCAN puts the magnetic metals Cr, Fe and Co too low in energy beside many of their compounds, so one that has been made can seem unstable, most of all where that element is among its competing phases.", "r²SCAN can give a metal moments that are too large, or that the real one lacks, and can choose the wrong order."], "caution": "The crystal's structure or ground state is in some doubt; see the notes after the results.", "structure": {"origin_choice": 2, "cell": {"a": 4.124, "c": 6.71}, "sites": [["Sm", "2c", 0.25, 0.25, 0.3228], ["Fe", "2a", 0.75, 0.25, 0], ["Si", "2c", 0.25, 0.25, 0.8117]], "relaxed_in": "r²SCAN", "starting_structure": "a calculated one from the Materials Project"}, "values": {"filled_shells": {"Sm 5d": {"electrons_per_atom": 2.3, "centre_eV": -2.21, "lower_mark_eV": -6.5, "upper_mark_eV": -0.3}, "Fe 3d": {"electrons_per_atom": 6.8, "centre_eV": -2.58, "lower_mark_eV": -4.3, "upper_mark_eV": -0.7}, "Si 3p": {"electrons_per_atom": 3.2, "centre_eV": -2.99, "lower_mark_eV": -4.8, "upper_mark_eV": -1.2}}, "states_at_the_fermi_level_per_eV_per_atom": 0.68, "mean_states_per_eV_per_atom_in_ranges_from_the_fermi_level": {"−1.5 to 0 eV": 0.78, "−0.3 to 0 eV": 0.61, "0 to 0.3 eV": 0.98, "0 to 1.5 eV": 0.77}, "shares_at_the_fermi_level_percent": {"Sm 5d": 44, "Fe 3d": 40, "Si 3p": 6, "the rest": 9}, "states_at_the_fermi_level_per_eV_per_atom_of_its_element": {"Sm 5d": 0.9, "Fe 3d": 0.83, "Si 3p": 0.13}}, "ground_state": {"method": "r²SCAN", "program": "our DFT code", "energy_above_hull_meV_per_atom": 62, "magnetic_order_without_4f_moments": "antiferromagnetic"}, "notes_on_the_results": {"notes": ["Within 1.5 eV of the Fermi level the density of states, per eV and atom and averaged over about 0.1 eV, is highest (1.57) at −1.10 eV. It stays above half of that from −1.28 to −0.83 eV. Within 1.5 eV of the Fermi level it is lowest (0.48) at +1.20 eV.", "The remaining notes are on the crystal's structure and ground state.", "In its magnetic order, a distortion strains the crystal by up to 0.7%, which is averaged out in the structure that is given."]}, "run_times": {"this_property": ["Our DFT code, r²SCAN single point with density of states (12 atoms, 6×6×6 k-mesh, 1,320-point k-mesh for the density of states, spin-polarised): 91 s on 16 vCPUs (AMD EPYC)."]}}